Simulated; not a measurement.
{"series": "Responses to fields and strains: HfO2 with 2 X on cation sites and 1 Mo on cation sites, in a cell of 32 formula units, stress-free", "what_changes": "the element X", "about": "These values are gathered from the members' own records, and the series may have further members that aren't given here. A pair of members is compared in the methods that have both. The methods disagree on it if two put it in opposite orders, each by more than any stated margin, and it's otherwise too close to tell if one is within that margin. Signs are counted likewise. A percentage is null where the mean size is within the margin. Agreement between methods doesn't show that they're right.", "quantities": [{"quantity": "the polar phase's mean static permittivity", "methods_and_checks": ["DFT, for one domain at 0 K, from structures that the learned potential PET-MAD proposed. Each functional has its own relaxations. Against measurements, the static permittivity of stress-free cells in r²SCAN+rVV10 had errors of −31 to +145% (8 values) in HfO2 and its alloys and −11 to +27% (6 values) in ZrO2 and its alloys."], "members": [{"member": "Al", "r²SCAN+rVV10": 23.0, "r²SCAN": 25.4, "PBEsol": 24.2, "LDA": 22.5, "HSE06": 23.7}, {"member": "Sc", "r²SCAN+rVV10": 22.1, "r²SCAN": 23.0, "PBEsol": 23.6, "LDA": 22.2, "HSE06": 22.4}, {"member": "Y", "r²SCAN+rVV10": 22.3, "r²SCAN": 23.2, "PBEsol": 23.7, "LDA": 22.3, "HSE06": 22.6}, {"member": "La", "r²SCAN+rVV10": 23.8, "r²SCAN": 24.9, "PBEsol": 25.2, "LDA": 23.6, "HSE06": 23.9}], "agreement": {"margin": 0.2, "all methods": {"on_each_member's_sign": {"agree": 4, "disagree": 0}, "on_each_pair's_order": {"agree": 3, "disagree": 1, "too_close_to_tell": 2}}, "r²SCAN against r²SCAN+rVV10": {"on_each_member's_sign": {"agree": 4, "disagree": 0}, "on_each_pair's_order": {"agree": 4, "disagree": 1, "too_close_to_tell": 1}, "mean_difference": 1.32, "mean_absolute_difference_as_percent_of_the_mean_size": 5.8, "mean_absolute_difference_in_changes_between_members_as_percent_of_their_mean_size": 81.0}, "PBEsol against r²SCAN+rVV10": {"on_each_member's_sign": {"agree": 4, "disagree": 0}, "on_each_pair's_order": {"agree": 5, "disagree": 0, "too_close_to_tell": 1}, "mean_difference": 1.37, "mean_absolute_difference_as_percent_of_the_mean_size": 6.0, "mean_absolute_difference_in_changes_between_members_as_percent_of_their_mean_size": 15.5}, "LDA against r²SCAN+rVV10": {"on_each_member's_sign": {"agree": 4, "disagree": 0}, "on_each_pair's_order": {"agree": 4, "disagree": 0, "too_close_to_tell": 2}, "mean_difference": -0.15, "mean_absolute_difference_as_percent_of_the_mean_size": 0.9, "mean_absolute_difference_in_changes_between_members_as_percent_of_their_mean_size": 34.5}, "HSE06 against r²SCAN+rVV10": {"on_each_member's_sign": {"agree": 4, "disagree": 0}, "on_each_pair's_order": {"agree": 4, "disagree": 0, "too_close_to_tell": 2}, "mean_difference": 0.35, "mean_absolute_difference_as_percent_of_the_mean_size": 1.5, "mean_absolute_difference_in_changes_between_members_as_percent_of_their_mean_size": 31.0}}}, {"quantity": "the polar phase's e33, in C/m²", "methods_and_checks": ["DFT, for one domain at 0 K, from structures that the learned potential PET-MAD proposed. Each functional has its own relaxations. Signs are for an axis along the polarisation, as counted from the fluorite structure. This quantity wasn't checked against measurements in HfO2 or ZrO2."], "members": [{"member": "Al", "r²SCAN+rVV10": -1.84, "r²SCAN": -2.42, "PBEsol": -1.75, "LDA": -1.71, "HSE06": -1.89}, {"member": "Sc", "r²SCAN+rVV10": -1.49, "r²SCAN": -1.44, "PBEsol": -1.44, "LDA": -1.53, "HSE06": -1.57}, {"member": "Y", "r²SCAN+rVV10": -1.5, "r²SCAN": -1.43, "PBEsol": -1.43, "LDA": -1.53, "HSE06": -1.54}, {"member": "La", "r²SCAN+rVV10": -1.68, "r²SCAN": -1.7, "PBEsol": -1.6, "LDA": -1.69, "HSE06": -1.62}], "agreement": {"margin": 0.015, "all methods": {"on_each_member's_sign": {"agree": 4, "disagree": 0}, "on_each_pair's_order": {"agree": 5, "disagree": 0, "too_close_to_tell": 1}}, "r²SCAN against r²SCAN+rVV10": {"on_each_member's_sign": {"agree": 4, "disagree": 0}, "on_each_pair's_order": {"agree": 5, "disagree": 0, "too_close_to_tell": 1}, "mean_difference": -0.12, "mean_absolute_difference_as_percent_of_the_mean_size": 11.1, "mean_absolute_difference_in_changes_between_members_as_percent_of_their_mean_size": 164.2}, "PBEsol against r²SCAN+rVV10": {"on_each_member's_sign": {"agree": 4, "disagree": 0}, "on_each_pair's_order": {"agree": 5, "disagree": 0, "too_close_to_tell": 1}, "mean_difference": 0.0725, "mean_absolute_difference_as_percent_of_the_mean_size": 4.5, "mean_absolute_difference_in_changes_between_members_as_percent_of_their_mean_size": 10.6}, "LDA against r²SCAN+rVV10": {"on_each_member's_sign": {"agree": 4, "disagree": 0}, "on_each_pair's_order": {"agree": 5, "disagree": 0, "too_close_to_tell": 1}, "mean_difference": 0.0125, "mean_absolute_difference_as_percent_of_the_mean_size": 3.2, "mean_absolute_difference_in_changes_between_members_as_percent_of_their_mean_size": 43.1}, "HSE06 against r²SCAN+rVV10": {"on_each_member's_sign": {"agree": 4, "disagree": 0}, "on_each_pair's_order": {"agree": 5, "disagree": 0, "too_close_to_tell": 1}, "mean_difference": -0.0275, "mean_absolute_difference_as_percent_of_the_mean_size": 3.5, "mean_absolute_difference_in_changes_between_members_as_percent_of_their_mean_size": 35.0}}}, {"quantity": "the polar phase's d33 with its plane clamped, in pm/V", "methods_and_checks": ["DFT, for one domain at 0 K, from structures that the learned potential PET-MAD proposed. Each functional has its own relaxations. Signs are for an axis along the polarisation, as counted from the fluorite structure. This quantity wasn't checked against measurements in HfO2 or ZrO2."], "members": [{"member": "Al", "note": "Its own record lists a doubt. The polar phase's softest strain has a modulus of 79 GPa in r²SCAN+rVV10, 43 GPa in r²SCAN, 74 GPa in PBEsol, 86 GPa in LDA and 48 GPa in HSE06, so the constants d that involve it are uncertain.", "r²SCAN+rVV10": -4.69, "r²SCAN": -7.49, "PBEsol": -4.65, "LDA": -4.31, "HSE06": -4.98}, {"member": "Sc", "r²SCAN+rVV10": -3.77, "r²SCAN": -3.65, "PBEsol": -3.82, "LDA": -3.88, "HSE06": -3.96}, {"member": "Y", "r²SCAN+rVV10": -3.87, "r²SCAN": -3.69, "PBEsol": -3.86, "LDA": -3.98, "HSE06": -3.96}, {"member": "La", "r²SCAN+rVV10": -4.55, "r²SCAN": -4.62, "PBEsol": -4.47, "LDA": -4.6, "HSE06": -4.45}], "agreement": {"margin": 0.05, "all methods": {"on_each_member's_sign": {"agree": 4, "disagree": 0}, "on_each_pair's_order": {"agree": 4, "disagree": 1, "too_close_to_tell": 1}}, "r²SCAN against r²SCAN+rVV10": {"on_each_member's_sign": {"agree": 4, "disagree": 0}, "on_each_pair's_order": {"agree": 5, "disagree": 0, "too_close_to_tell": 1}, "mean_difference": -0.642, "mean_absolute_difference_as_percent_of_the_mean_size": 18.8, "mean_absolute_difference_in_changes_between_members_as_percent_of_their_mean_size": 265.4}, "PBEsol against r²SCAN+rVV10": {"on_each_member's_sign": {"agree": 4, "disagree": 0}, "on_each_pair's_order": {"agree": 5, "disagree": 0, "too_close_to_tell": 1}, "mean_difference": 0.02, "mean_absolute_difference_as_percent_of_the_mean_size": 1.1, "mean_absolute_difference_in_changes_between_members_as_percent_of_their_mean_size": 12.2}, "LDA against r²SCAN+rVV10": {"on_each_member's_sign": {"agree": 4, "disagree": 0}, "on_each_pair's_order": {"agree": 5, "disagree": 1}, "mean_difference": 0.0275, "mean_absolute_difference_as_percent_of_the_mean_size": 3.9, "mean_absolute_difference_in_changes_between_members_as_percent_of_their_mean_size": 44.5}, "HSE06 against r²SCAN+rVV10": {"on_each_member's_sign": {"agree": 4, "disagree": 0}, "on_each_pair's_order": {"agree": 5, "disagree": 0, "too_close_to_tell": 1}, "mean_difference": -0.118, "mean_absolute_difference_as_percent_of_the_mean_size": 4.0, "mean_absolute_difference_in_changes_between_members_as_percent_of_their_mean_size": 36.9}}}, {"quantity": "the tetragonal phase's mean static permittivity", "methods_and_checks": ["DFT, for one domain at 0 K, from structures that the learned potential PET-MAD proposed. Each functional has its own relaxations. Against measurements, the static permittivity of stress-free cells in r²SCAN+rVV10 had errors of −31 to +145% (8 values) in HfO2 and its alloys and −11 to +27% (6 values) in ZrO2 and its alloys."], "members": [{"member": "Al", "note": "In every method the tetragonal cell has distorted with the cell's own period, and only 21 to 52% of the Hf and Zr that could have eight bonds keep them. That can halve its permittivity. The tetragonal phase's atoms moved further after its cell was relaxed, which leaves a stress of 0.4 GPa in LDA.", "r²SCAN+rVV10": 31.4, "r²SCAN": 25.1, "PBEsol": 27.1, "LDA": 44.6, "HSE06": 23.4}, {"member": "Sc", "note": "In r²SCAN and HSE06 the tetragonal cell has distorted with the cell's own period, and only 69% of the Hf and Zr that could have eight bonds keep them. That can halve its permittivity. The other methods are in a less distorted form.", "r²SCAN+rVV10": 57.6, "r²SCAN": 46.6, "PBEsol": 62.4, "LDA": 47.3, "HSE06": 41.4}, {"member": "Y", "note": "In r²SCAN, PBEsol, LDA and HSE06 the tetragonal cell has distorted with the cell's own period, and only 34 to 62% of the Hf and Zr that could have eight bonds keep them. That can halve its permittivity. The other methods are in a less distorted form. In r²SCAN+rVV10 the tetragonal cell would deform if it were wholly free, so its permittivity is only that of a held cell. The other methods weren't tested for that.", "PBEsol": 32.7, "LDA": 32.9, "HSE06": 39.7}, {"member": "La", "note": "In every method the tetragonal cell has distorted with the cell's own period, and only 38 to 48% of the Hf and Zr that could have eight bonds keep them. That can halve its permittivity.", "r²SCAN+rVV10": 35.3, "r²SCAN": 37.1, "PBEsol": 37.3, "LDA": 30.9, "HSE06": 34.6}]}, {"quantity": "the monoclinic phase's mean static permittivity", "methods_and_checks": ["DFT, for one domain at 0 K, from structures that the learned potential PET-MAD proposed. Each functional has its own relaxations. Against measurements, the static permittivity of stress-free cells in r²SCAN+rVV10 had errors of −31 to +145% (8 values) in HfO2 and its alloys and −11 to +27% (6 values) in ZrO2 and its alloys."], "members": [{"member": "Al", "r²SCAN+rVV10": 18.0, "r²SCAN": 18.4, "PBEsol": 19.0, "LDA": 18.2, "HSE06": 17.9}, {"member": "Sc", "r²SCAN+rVV10": 18.1, "r²SCAN": 18.4, "PBEsol": 19.1, "LDA": 18.2, "HSE06": 17.8}, {"member": "Y", "r²SCAN+rVV10": 18.1, "r²SCAN": 18.6, "PBEsol": 19.1, "LDA": 18.3, "HSE06": 18.0}, {"member": "La", "r²SCAN+rVV10": 19.0, "r²SCAN": 19.8, "PBEsol": 20.1, "LDA": 19.0, "HSE06": 19.7}], "agreement": {"margin": 0.2, "all methods": {"on_each_member's_sign": {"agree": 4, "disagree": 0}, "on_each_pair's_order": {"agree": 3, "disagree": 0, "too_close_to_tell": 3}}, "r²SCAN against r²SCAN+rVV10": {"on_each_member's_sign": {"agree": 4, "disagree": 0}, "on_each_pair's_order": {"agree": 3, "disagree": 0, "too_close_to_tell": 3}, "mean_difference": 0.5, "mean_absolute_difference_as_percent_of_the_mean_size": 2.7, "mean_absolute_difference_in_changes_between_members_as_percent_of_their_mean_size": 53.3}, "PBEsol against r²SCAN+rVV10": {"on_each_member's_sign": {"agree": 4, "disagree": 0}, "on_each_pair's_order": {"agree": 3, "disagree": 0, "too_close_to_tell": 3}, "mean_difference": 1.03, "mean_absolute_difference_as_percent_of_the_mean_size": 5.6, "mean_absolute_difference_in_changes_between_members_as_percent_of_their_mean_size": 10.0}, "LDA against r²SCAN+rVV10": {"on_each_member's_sign": {"agree": 4, "disagree": 0}, "on_each_pair's_order": {"agree": 3, "disagree": 0, "too_close_to_tell": 3}, "mean_difference": 0.125, "mean_absolute_difference_as_percent_of_the_mean_size": 0.7, "mean_absolute_difference_in_changes_between_members_as_percent_of_their_mean_size": 23.3}, "HSE06 against r²SCAN+rVV10": {"on_each_member's_sign": {"agree": 4, "disagree": 0}, "on_each_pair's_order": {"agree": 3, "disagree": 0, "too_close_to_tell": 3}, "mean_difference": 0.05, "mean_absolute_difference_as_percent_of_the_mean_size": 1.6, "mean_absolute_difference_in_changes_between_members_as_percent_of_their_mean_size": 100.0}}}]}